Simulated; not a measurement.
{"formula": "TlSrFe2Cl8", "space_group": "C2/m", "property": "electric field gradients and quadrupole couplings", "method": {"name": "r²SCAN+U+rVV10 (U = 2.5 eV on Fe)", "program": "dft", "known_error": "In our tests on 74 crystals, none a known magnet or with a U, 83 quadrupole couplings lay typically 10% from the measured ones, but small ones can be far off, and in four salts with nearly degenerate d orbitals Fe's Mössbauer splittings were mostly 1.6 to 3 times too large."}, "notes": ["The gradients are for atoms at rest. Vzz is the tensor's principal value of largest size. A coupling is the size of eQVzz/h, for the isotope's tabulated quadrupole moment Q (Stone, IAEA, INDC(NDS)-0833, 2021). A site's number counts its element's sites in the structure's order.", "Spin–orbit coupling is left out, which can move the gradients at and beside Tl. In our tests it moved some heavy elements' by next to nothing, and Bi's in Bi₂Se₃ by over half.", "We haven't compared a gradient at Tl with measurement, so the known error doesn't cover it.", "The gradients are those of the magnetic state, whose order, uneven filling of the orbitals or slight distortion can give a site a gradient or an asymmetry that the structure's symmetry forbids. Where it makes a site's atoms differ, the largest is given. An NQR line leaves out the hyperfine field of that order, which would split it.", "The remaining notes are on the crystal's structure and ground state.", "r²SCAN+U+rVV10 can choose the wrong magnetic order, or give one to a crystal that really has none."], "caution": "Some of these results are doubtful; see the notes after them.", "values": {"sites": {"Tl": {"Vzz_1e21_V_per_m2": -9.9, "asymmetry": 0.34}, "Sr": {"Vzz_1e21_V_per_m2": -4.52, "asymmetry": 0.29, "isotope": "87Sr", "quadrupole_coupling_size_MHz": 33.3, "highest_NQR_line_MHz": 5.52}, "Fe": {"Vzz_1e21_V_per_m2": 12.0, "asymmetry": 0.27}, "Cl1": {"Vzz_1e21_V_per_m2": 8.06, "asymmetry": 0.18, "Vzz_axis": "towards a neighbouring Fe", "isotope": "35Cl", "quadrupole_coupling_size_MHz": 15.9, "highest_NQR_line_MHz": 8.0}, "Cl2": {"Vzz_1e21_V_per_m2": 8.96, "asymmetry": 0.06, "Vzz_axis": "towards a neighbouring Fe", "isotope": "35Cl", "quadrupole_coupling_size_MHz": 17.7, "highest_NQR_line_MHz": 8.85}, "Cl3": {"Vzz_1e21_V_per_m2": 7.34, "asymmetry": 0.2, "Vzz_axis": "towards a neighbouring Fe", "isotope": "35Cl", "quadrupole_coupling_size_MHz": 14.5, "highest_NQR_line_MHz": 7.3}}}, "structure": {"cell": {"a": 9.99, "b": 7.27, "c": 9.75, "beta": 95.96}, "sites": [["Tl", "2a", 0, 0, 0], ["Sr", "2c", 0, 0, 0.5], ["Fe", "4i", 0.4111, 0, 0.7436], ["Cl", "4i", 0.2902, 0, 0.5323], ["Cl", "4i", 0.315, 0, 0.9382], ["Cl", "8j", 0.0449, 0.2471, 0.7356]], "relaxed_in": "r²SCAN+U+rVV10 (U = 2.5 eV on Fe)", "starting_structure": "a calculated one from the Alexandria database"}, "ground_state": {"method": "r²SCAN+U+rVV10", "program": "dft", "energy_above_hull_meV_per_atom": 108, "magnetic_order": "ferromagnetic", "kind_of_order_is_decided_in_this_method": false}, "notes_on_the_results": {"notes": ["By Löwdin's projections, Cl1's p orbital along the axis of Vzz holds 1.78 electrons, and the two across it 1.89 each on average; Cl2's p orbital along the axis of Vzz holds 1.76 electrons, and the two across it 1.90 each on average; Cl3's p orbital along the axis of Vzz holds 1.78 electrons, and the two across it 1.88 each on average. These counts move charge from anions to cations, so they compare only between sites with like neighbours, and to about 0.03 electron. In our tests an imbalance of under 0.2 electron followed the gradient poorly.", "At Tl, Sr and Fe, a coarser mesh of k-points may change the gradient by up to a quarter, or by 0.04 × 10²¹ V/m² where it is small.", "The remaining notes are on the crystal's structure and ground state.", "The crystal's relaxation moved far from the starting structure.", "The magnetic order is undecided, since the lowest states are too close to rank with confidence.", "The electrons with a U may settle in several states, and this is the lowest that a search found in this cell.", "The ground state's Fermi level lies about 0.2 eV above a gap of about 1.2 eV, with 1 electron between them for every 12 atoms, and about 0.1 eV below a gap of about 1.5 eV, with 1 hole between them for every 12 atoms.", "The crystal comes out as a metal with its U, which suits insulators: a U favours moments, and an order of charges or orbitals that would open a gap can be missed."]}, "run_times": {"this_property": ["r²SCAN+U+rVV10 single point with electric field gradients, 2 runs (12 atoms, spin-polarised): 72 s (605 k-points) and 76 s (256 k-points) on 16 vCPUs.", "r²SCAN+U+rVV10 single point (12 atoms, 256 k-points, spin-polarised): 84 s on 16 vCPUs (Intel Xeon).", "Together these used 62 vCPU-minutes."]}}